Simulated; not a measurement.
{"material": "amorphous As₂₂Ge₆Te₇₂", "family": "selector and phase-change alloys", "design": {"base": "Te", "second": "As", "second_percent": 22, "third": "Ge", "third_percent": 6, "fourth": null, "fourth_percent": 0}, "nominal_atomic_percent": {"As": 22.0, "Ge": 6.0, "Te": 72.0}, "method": "A learned potential (a NEP) cooled 6 melts of about 100 atoms (starting temperature 1200 K) at 0.7 K/ps, under 0.3 GPa, and another, PET-MAD, annealed them. r²SCAN+rVV10 then relaxed each glass's atoms and volume at 0 K. The melts were cooled under a load, which was chosen to bring six trial glasses near their measured densities. So fast a quench leaves more disorder than a real glass has, and the composition may really crystallise or unmix. VASP then calculated the cells in r²SCAN+rVV10 at one k-point, without spin. A cell counts as relaxed if no force is over 0.15 eV/Å. A learned potential proposes how the ions follow a strain or a field, and directions in which it slides are pinned. That can leave one cell's modulus a fifth too high. The moduli are Voigt's averages, an upper bound. Neighbours are counted within 0.4 Å of the sum of their covalent radii but not across four-membered rings, and their means are over the atoms. The mean bond length averages each kind of bond's median. The formation energy is from the elements' crystals and molecules, whose runs had their own cutoff and k-meshes, with no correction. The electrons' responses are plain r²SCAN's. The spectrum is of independent electrons on a finer mesh, with the empty bands raised by HSE06's shift. Tauc's line is fitted where α is 100,000 to 400,000 per cm. The index is at 1550 nm, from that spectrum alone. The index leaves out the defects' absorption, below the Tauc gap or under 0.25 eV in r²SCAN. A nearly gapless cell's index can be a fifth from the others'.", "check_against_measurements": {"summary": "Against measurements on chalcogenide films and glasses, this method's mean error, and its root-mean-square error in a change, were: density 3% low and 4% (32 cases, and 1 with no value); Young's modulus 14% low and 20% (32 cases); index 7% high and 11% (18 cases); dielectric constant κ 4% high and 24% (8 cases, and 2 with no value); Tauc gap 22% low and 29% (27 cases). Over amorphous materials of all sorts, they were 1% high and 2% for 50 bond lengths, and 1% high and 13% for 53 coordination numbers. Between like materials the Tauc gap did no better than predicting no change. There were too few cases to judge dielectric constant κ. No formation energy or thermal conductivity was compared.", "properties": {"density": {"bar": "met", "least_change_taken_as_resolved": "10%"}, "Young's modulus": {"bar": "missed, with an error in a change of 20%, against a bar of 13% and 44% for predicting no change", "least_change_taken_as_resolved": "22%"}, "refractive index": {"bar": "missed, with an error in a change of 11%, against a bar of 3.5% and 22% for predicting no change", "least_change_taken_as_resolved": "13%"}, "mean bond length": {"bar": "missed, with an error in a change of 2.7% among films, against a bar of 2% and 22% for predicting no change", "least_change_taken_as_resolved": "4%"}, "mean coordination number": {"bar": "missed, with an error in a change of 13% (15% among films), against a bar of 10% and 69% for predicting no change", "least_change_taken_as_resolved": "17%"}}, "failed": {"Tauc gap, between like materials": "an error in a change of 29%, against a bar of 9% and 24% for predicting no change"}}, "remarks": ["Tauc's line is fitted to the cells' mean r²SCAN spectrum of independent electrons, raised by that much, where α is 100,000 to 400,000 cm⁻¹."], "density_g_per_cm3": {"mean": 5.446, "standard_error": 0.017, "cells": 6}, "youngs_modulus_gpa": {"mean": 17.874, "standard_error": 0.937, "cells": 6}, "refractive_index": {"mean": 4.443, "standard_error": 0.043, "cells": 4}, "tauc_gap_ev": {"mean": 0.695, "standard_error": 0.059, "cells": 4}, "mean_coordination": {"mean": 2.453, "standard_error": 0.034, "cells": 6}, "mean_bond_length_angstrom": {"mean": 2.7, "standard_error": 0.005, "cells": 6}, "formation_energy_ev_per_atom": {"mean": 0.112, "standard_error": 0.002, "cells": 6}, "reuss_lower_bound_on_youngs_modulus_gpa": 15.888, "neighbours": {"As": {"As": {"number": 0.758, "median_distance_angstrom": 2.493}, "Ge": {"number": 0.114, "median_distance_angstrom": 2.506}, "Te": {"number": 2.174, "median_distance_angstrom": 2.655}}, "Ge": {"As": {"number": 0.417, "median_distance_angstrom": 2.506}, "Te": {"number": 3.472, "median_distance_angstrom": 2.633}}, "Te": {"As": {"number": 0.664, "median_distance_angstrom": 2.655}, "Ge": {"number": 0.289, "median_distance_angstrom": 2.633}, "Te": {"number": 1.199, "median_distance_angstrom": 2.835}}}, "spectrum": {"note": "Near and below the gap it includes the defect states that so fast a quench leaves.", "photon_energy_ev": [0.2, 0.7, 1.2, 1.7, 2.2, 2.7, 3.2, 3.7], "epsilon_2": [0.0, 5.326, 7.702, 14.654, 17.947, 17.607, 14.781, 12.152]}, "notes_on_the_results": {"remarks": ["Cell 1 gave no response to a field. Its gap in r²SCAN is under 0.25 eV, which is too narrow for a finite field.", "Cell 2 gave no response to a field. Its gap in r²SCAN is under 0.25 eV, which is too narrow for a finite field.", "Cell 4 gave no response to a field. Its gap in r²SCAN is under 0.25 eV, which is too narrow for a finite field.", "HSE06's highest filled and lowest empty levels at Γ, which may be a defect's, lie 0.28, 0.19, 0.77, 0.41 eV apart in the cells. It puts the six levels on each side of the gap 0.30 eV further apart, on average, than r²SCAN does.", "The cells' own indices are 4.498, 4.539, 4.362, 4.389, and those cells' mean density is 5.422 g/cm³.", "These cells' mean spectrum absorbs at the index's wavelength (α is about 40,000 cm⁻¹), so that figure is the real part."]}, "run_times": ["melt and quench on a learned NEP in LAMMPS, and an anneal on PET-MAD-S 1.6, 6 runs (100 atoms): 648 to 704 s each on 4 vCPUs (Intel Xeon).", "r²SCAN+rVV10 relaxation in VASP, 6 runs (100 atoms): 1,016 to 2,315 s each on 16 vCPUs (AMD EPYC, Intel Xeon).", "r²SCAN response to a field in VASP, with no result, 3 runs: 118 to 165 s each on 16 vCPUs (AMD EPYC).", "r²SCAN+rVV10 elastic constants in VASP, 6 runs (100 atoms): 1,162 to 2,548 s each on 16 vCPUs (AMD EPYC, Intel Xeon).", "HSE06 levels in VASP, 4 runs (100 atoms): 234 to 282 s each on 16 vCPUs (AMD EPYC, Intel Xeon).", "r²SCAN optical spectrum in VASP, 4 runs (100 atoms): 513 to 978 s each on 16 vCPUs (AMD EPYC, Intel Xeon).", "r²SCAN response to a field in VASP (100 atoms): 3,117 s on 16 vCPUs (AMD EPYC).", "r²SCAN+rVV10 force constants in VASP (100 atoms): 1,854 s on 16 vCPUs (AMD EPYC)."]}